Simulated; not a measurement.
{"step": "HiPr-amd* → iPr-amd* + H*", "abbreviations": {"HiPr-amd": "N,N'-diisopropylacetamidine, C8H18N2", "iPr-amd": "N,N'-diisopropylacetamidinate, C8H17N2"}, "face": "Ni₂Al₃(10-11)", "about": "Part of a network of reactions for the thermal atomic layer deposition of Ni2Al3 on itself. The slab was cut from the crystal at rev-vdW-DF2's lattice (a = 4.023, c = 4.895 Å), and is 8.5 Å thick, with its lowest 56% of atoms held and Al outermost. In rev-vdW-DF2 it had the lowest surface energy of 27 endings of 9 low-index faces that aren't polar, each in its smallest cell, at chemical potentials midway between those of the film's equilibria with its two neighbouring solids. In rev-vdW-DF2's tests of this slab with Cl, CO and an adatom, a finer k-mesh than the energies' moved an energy of adsorption by up to 0.01 eV (0.9%), a wider cell (where the site was the same) by 0.01 eV (0.9%), and more held layers by 0.04 eV (2.9%), where the percentages are of those energies' mean size.", "method": "Plane-wave PAW DFT in our DFT code. rev-vdW-DF2 made the structures and vibrations, from starts that learned potentials proposed, and r²SCAN+rVV10, optB88-vdW and RPBE are single points on those structures. optB88-vdW is close kin to rev-vdW-DF2, so their agreement shows little, and RPBE has no dispersion, so it binds large fragments too weakly. A star marks what is adsorbed. Each fragment is alone in its cell on a clean face, where a film that grows is crowded and rough. Energies are electronic, with no zero-point energy unless they say so. The slab is Al96Ni48, with its lowest 80 atoms held, in a cell of 1.93 nm² by 27.5 Å, with a dipole correction. Its k-mesh is 2×2 shifted for structures and 3×3 for energies, which are extrapolated from a Gaussian smearing of 0.2 eV. Each energy had a search for lower electronic states. rev-vdW-DF2's also tested for a magnet, and the other methods have spin only where it found one. Wavenumbers are with the slab held still, so by the reduced mass the stretch of a bond to one of its atoms is too low, by up to about half where that atom is much the lighter. Reactants and products are each at their lowest found, and apart, from runs that aren't among those timed here. Free molecules and solids were relaxed in rev-vdW-DF2 too, in cells and meshes of their own, and each method has one cutoff for them and the slab. Atoms count as bonded within 1.22 times the sum of their covalent radii plus 0.1 Å, and hollows of different stacking aren't told apart.", "search": "The learned potential PET-MAD began 18 scans and 40 guesses with the bonds half made, and refined the lowest, which it also tried at 24 other places. Another learned potential climbed from 32 copies of the lowest tops. DFT tried 4 of the lowest paths, and a lower one may exist. Moves between sites and conformers are taken to be faster than the step. One calculator jumped between all these structures, which is the likely cause of any warning on its trajectory's energy.", "known_errors": ["Against 15 barriers of small molecules on Ru, Rh, Ir and NiAl, derived from measurements (three are those of functionals that match molecular beams, one of them RPBE), the mean absolute error was 0.41 eV (46% of the mean size) in rev-vdW-DF2, 0.50 (55%) in r²SCAN+rVV10, 0.35 (39%) in optB88-vdW and 0.16 (18%) in RPBE. On average rev-vdW-DF2 put the 7 from the gas 0.56 eV (77%) too low, the 5 splittings on the surface 0.29 eV (31%) too low and the 3 recombinations 0.28 eV (22%) too high. In rev-vdW-DF2, 29 differences between them of over 0.2 eV (0.87 on average) were 58% off, and 86% had the right sign. So rev-vdW-DF2 missed our pass mark (0.2 eV and 25%, with differences under 50% off and 85% right in sign). RPBE met it. Trends between faces are barely tested. No measured case had a halogen, a precursor or a large ligand, or was on Mo or a silicide.", "A random 162 steps were searched again on PET-MAD alone, about three times as hard and from another seed. In rev-vdW-DF2 its top was over 0.1 eV lower (about 14% of a typical barrier) in 24, and that much higher in 11. Only 10 of the lower ones were converged saddles that lead to the products, and those were at most 0.5 eV lower.", "As a test of the program alone, VASP made r²SCAN+rVV10 single points on the same structures for 1099 steps of smaller fragments without spin. Its barriers differed from our DFT code's by a mean 0.004 eV (0.6% of their mean size), and by at most 0.03."], "outcome": "The top is a saddle that was converged on DFT's forces, with a negative curvature along its mode. DFT relaxations from its two sides gave the structures before and after it. Those could stop at 0.05 eV/Å, so either may be a shelf and no true minimum.", "top_above_the_reactants_eV": {"rev-vdW-DF2": 1.01, "r²SCAN+rVV10": 1.1, "optB88-vdW": 1.03, "RPBE": 1.11, "range": "0.10 eV, 9% of their mean size (0.09 eV without RPBE)"}, "top_above_the_free_molecule_eV": {"rev-vdW-DF2": -1.28, "r²SCAN+rVV10": -1.34, "optB88-vdW": -1.39, "RPBE": 0.65, "range": "2.04 eV, 175% of their mean size (0.11 eV without RPBE)", "signs": "differ, but only by RPBE's"}, "reaction_energy_eV": {"rev-vdW-DF2": -0.6, "r²SCAN+rVV10": -0.61, "optB88-vdW": -0.68, "RPBE": -0.95, "range": "0.35 eV, 49% of their mean size (0.08 eV without RPBE)", "signs": "agree"}, "rates": {"about": "By transition-state theory, at kT/h over the highest in free energy of the top and the two sides, with no tunnelling, diffusion or count of equivalent paths. Where two fragments meet, a constant is per site, and is to be multiplied by both coverages. The adsorbate's atoms vibrate harmonically on a rigid slab, with imaginary modes and those under 50 cm⁻¹ raised to that, which understates the entropy of what is loosely bound.", "°C": [200, 300, 400], "forward": {"rev-vdW-DF2_zero_point_change_to_the_top_eV": -0.27, "rev-vdW-DF2_prefactor_over_the_top_at_300_°C_per_s": "2.1e+13", "log10_rate_constant_per_s": {"rev-vdW-DF2": [5.3, 6.8, 7.8], "r²SCAN+rVV10": [4.3, 5.9, 7.1], "optB88-vdW": [5.1, 6.6, 7.7], "RPBE": [4.2, 5.9, 7.1], "range": [1.1, 0.9, 0.7], "range_without_RPBE": [1.0, 0.9, 0.7]}}, "backward": {"rev-vdW-DF2_zero_point_change_to_the_top_eV": -0.14, "rev-vdW-DF2_prefactor_over_the_top_at_300_°C_per_s": "7.4e+11", "log10_rate_constant_per_s": {"rev-vdW-DF2": [-3.8, -1.1, 0.9], "r²SCAN+rVV10": [-4.9, -2.0, 0.1], "optB88-vdW": [-4.9, -1.9, 0.2], "RPBE": [-8.6, -5.0, -2.4], "range": [4.8, 3.9, 3.3], "range_without_RPBE": [1.1, 0.9, 0.8]}}, "from_the_gas": {"about": "Of an ideal gas that is trapped at every collision, and then either leaves or takes this step, on 15 sites a nm².", "collisions_per_site_and_s_at_10_Pa": [6800.0, 6200.0, 5700.0], "log10_chance_per_collision": {"rev-vdW-DF2": [0.0, 0.0, 0.0], "r²SCAN+rVV10": [0.0, 0.0, 0.0], "optB88-vdW": [0.0, 0.0, 0.0], "RPBE": [-12.2, -11.3, -10.6], "range": [12.2, 11.3, 10.6], "range_without_RPBE": [0.0, 0.0, 0.0]}}}, "in_rev-vdW-DF2": {"apart": {"HiPr-amd*": "C to 1 Al; N to 2 Al; N to 1 Al", "iPr-amd*": "N to 1 Al (×2)", "H*": "H to 1 Al"}, "along_the_path": {"before": {"eV_against_the_top_on_the_structures_mesh": -0.94, "parting_N17–H18_Å": 1.04, "bonded": "C to 1 Al; N to 2 Al; N to 1 Al"}, "top": {"eV_against_the_top_on_the_structures_mesh": 0.0, "parting_N17–H18_Å": 1.56, "bonded": "C to 1 Al; N to 2 Al; N to 1 Al"}, "after": {"eV_against_the_top_on_the_structures_mesh": -0.72, "parting_N17–H18_Å": 2.73, "bonded": "C to 1 Al; N to 2 Al; N to 1 Al; H to 2 Al"}}, "at_the_top": {"bonds_to_the_slab_Å": {"C5–Al(s)": [2.12], "N6–Al(s)": [2.02, 2.09], "N17–Al(s)": [1.92]}, "own_bonds_Å": {"C1–C5": 1.53, "C5–N6": 1.56, "N6–C7": 1.51, "C7–C9": 1.53, "C7–C13": 1.53, "C5–N17": 1.48, "N17–C19": 1.49, "C19–C21": 1.53, "C19–C25": 1.53}, "bader_charge_e": -2.48, "bader_charges_e": {"C1": 0.01, "C5": 0.0, "N6": -1.43, "C7": 0.31, "C9": 0.01, "C13": -0.0, "N17": -1.25, "C19": 0.34, "C21": 0.02, "C25": 0.0}, "work_function_eV": {"clean": 3.88, "with_it": 3.46}, "largest_move_of_a_slab_atom_Å": 0.57, "wavenumbers_cm-1": "1272i 49 69 79 87 108 128 156 179 210 232 234 239 256 257 266 274 331 345 379 384 416 450 478 529 556 645 687 733 802 832 853 889 897 912 914 919 923 958 1025 1058 1072 1093 1105 1113 1118 1152 1161 1292 1302 1314 1323 1338 1339 1353 1359 1360 1417 1422 1425 1426 1428 1438 1439 1443 1447 1452 2886 2895 2908 2914 2916 2930 2949 2962 2972 2976 2984 2990 2991 2996 2998 3014 3022", "structure_Å": "C1 0.00 0.00 2.92; H2 0.49 0.99 2.87; H3 -1.08 0.16 2.80; H4 0.15 -0.39 3.95; C5 0.50 -0.90 1.79; N6 2.05 -0.92 1.68; C7 2.78 -0.87 2.99; H8 2.04 -0.65 3.77; C9 3.81 0.26 3.05; H10 4.23 0.35 4.06; H11 4.66 0.06 2.36; H12 3.36 1.23 2.78; C13 3.43 -2.20 3.37; H14 3.84 -2.16 4.39; H15 4.27 -2.45 2.69; H16 2.71 -3.03 3.33; N17 -0.09 -2.25 1.82; H18 -1.48 -1.98 1.15; C19 -0.19 -2.98 3.11; H20 0.49 -2.48 3.82; C21 -1.61 -2.90 3.69; H22 -1.95 -1.86 3.79; H23 -2.32 -3.43 3.04; H24 -1.65 -3.37 4.68; C25 0.25 -4.44 2.99; H26 1.26 -4.53 2.58; H27 -0.45 -5.00 2.34; H28 0.24 -4.92 3.98; Al(s) -0.25 -0.11 -0.03; Al(s) 2.79 -2.25 0.24; Al(s) 2.36 0.35 0.14; Al(s) 0.08 -2.93 0.03"}}, "notes": ["Whatever has over nine atoms other than H is in a wider cell than the rest. Each energy is taken against its own cell's clean slab.", "No barrier was sought between the gas and its adsorbed state."], "run_times": ["a search for a fragment's poses with the learned potential PET-MAD (172 atoms): 1,463 s on 16 vCPUs (AMD EPYC).", "a search for a step's saddles with the learned potential PET-MAD (172 atoms): 2,146 s on 16 vCPUs (Intel Xeon).", "rev-vdW-DF2 search for a saddle and its ends in our DFT code, with the learned potential PET-MAD choosing the steps, 2 runs (172 atoms): 1,645 to 1,932 s each on 16 vCPUs (AMD EPYC, Intel Xeon).", "rev-vdW-DF2 relaxation of a slab in our DFT code (144 atoms): 128 s on 16 vCPUs (Intel Xeon).", "rev-vdW-DF2 single point on a slab in our DFT code, with a search for lower electronic states, 2 runs (144 atoms): 99 to 707 s each on 16 vCPUs (AMD EPYC, Intel Xeon).", "r²SCAN+rVV10 single point on a slab in our DFT code, with a search for lower electronic states, 2 runs (144 to 172 atoms): 354 to 380 s each on 16 vCPUs (AMD EPYC, Intel Xeon).", "optB88-vdW single point on a slab in our DFT code, with a search for lower electronic states, 2 runs (144 to 172 atoms): 102 to 137 s each on 16 vCPUs (AMD EPYC, Intel Xeon).", "RPBE single point on a slab in our DFT code, with a search for lower electronic states, 2 runs (144 to 172 atoms): 76 to 95 s each on 16 vCPUs (AMD EPYC).", "searches for saddles and their ends with a learned potential, and not DFT (172 atoms): 23 s on one shared H100.", "a run of our DFT code that needed more memory (172 atoms): 389 s on 16 vCPUs (AMD EPYC).", "rev-vdW-DF2 single point on a slab in our DFT code, with a search for lower electronic states (172 atoms): 321 s on 32 vCPUs (AMD EPYC).", "rev-vdW-DF2 force constants of an adsorbate by finite differences in our DFT code, 5 runs (172 atoms): 1,177 to 3,945 s each on 16 vCPUs (AMD EPYC, Intel Xeon)."]}